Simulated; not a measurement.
{"formula": "Cs2H2SiP4O14", "space_group": "P-1", "property": "surface energy and band edges", "of": {"face": "(1 0 0)", "termination": "HO2, with O at 0.67 Å, CsO3 at 0.86 Å, Cs at 1.03 Å, 2 P at 1.26 Å, P at 1.65 Å, P at 1.77 Å and 4 O at 2.11 Å beneath it as cut"}, "method": {"name": "r²SCAN on a slab, with HSE06 for the band edges that are marked so", "program": "dft", "known_error": "In our tests on ten faces, ionisation energies were on average 0.4 eV off in HSE06 and 0.8 in r²SCAN, and up to 1.1 and 1.7 too low (MgO), and seven faces' affinities 0.3 and 0.4 eV off on average, and up to 0.9 and 1.2; the surface energy is untested."}, "notes": ["The band edges are the crystal's own, and leave out the face's states in the gap.", "The slab is bare and stoichiometric. A learned potential (PET-OMat) chose its cut and starting positions, from which r²SCAN relaxed it, with its middle held. A reconstruction may have been missed.", "The remaining notes are on the crystal's structure and ground state.", "The gap in r²SCAN is typically 20 to 30% too narrow, by our tests."], "caution": "Some of these results are doubtful; see the notes after them.", "structure": {"cell": {"a": 9.153, "b": 9.254, "c": 9.542, "alpha": 94.78, "beta": 111.03, "gamma": 112.84}, "sites": [["Cs", "2i", 0.2876, 0.2595, 0.4631], ["Cs", "2i", 0.3072, 0.6716, 0.7814], ["H", "2i", 0.0221, 0.753, 0.3706], ["H", "2i", 0.4229, 0.0674, 0.8131], ["Si", "1a", 0, 0, 0], ["Si", "1c", 0, 0.5, 0], ["P", "2i", 0.1909, 0.1223, 0.8007], ["P", "2i", 0.2061, 0.6525, 0.3527], ["P", "2i", 0.2562, 0.8588, 0.1422], ["P", "2i", 0.2601, 0.3557, 0.0635], ["O", "2i", 0.0673, 0.1464, 0.6644], ["O", "2i", 0.0823, 0.6828, 0.4153], ["O", "2i", 0.0973, 0.517, 0.201], ["O", "2i", 0.1051, 0.9942, 0.8757], ["O", "2i", 0.1395, 0.4238, 0.9664], ["O", "2i", 0.1397, 0.9408, 0.1403], ["O", "2i", 0.1501, 0.2029, 0.1003], ["O", "2i", 0.1548, 0.6963, 0.0195], ["O", "2i", 0.3041, 0.8161, 0.3082], ["O", "2i", 0.3121, 0.0781, 0.7482], ["O", "2i", 0.3154, 0.2869, 0.9375], ["O", "2i", 0.3347, 0.6205, 0.4749], ["O", "2i", 0.4224, 0.4698, 0.1988], ["O", "2i", 0.4225, 0.964, 0.1335]], "relaxed_in": "r²SCAN", "starting_structure": "a measured one from the Crystallography Open Database", "slab": {"atoms": 138, "thickness_A": 22.9, "surface_cell": {"a": 9.25, "b": 9.54, "gamma": 94.8}}}, "values": {"surface_energy_J_per_m2": 0.22, "ionisation_energy_eV": 7.32, "electron_affinity_eV": 1.28, "ionisation_energy_hse06_eV": 8.19, "electron_affinity_hse06_eV": 1.06, "gap_at_face_eV": 5.79, "filled_surface_states_above_valence_top_eV": 0.25, "tensile_surface_stress_averaged_over_directions_N_per_m": 0.2, "outer_atoms_move_out_from_slab_middle_A": {"O": -0.07, "H": -0.1}}, "ground_state": {"method": "r²SCAN", "program": "dft", "energy_above_hull_meV_per_atom": 0, "magnetic_order": "none"}, "notes_on_the_results": {"notes": ["Relaxing moves H atoms by up to 1.5 Å, so the values are of a face that has rearranged, and may no longer end as it was cut.", "The gap is wider than any in our tests, so the band edges may be off by more than in those.", "The cut breaks 11.4 Cs–O (3.00 to 3.38 Å) bonds per nm², besides 2.3 H–O (1.47 Å) contacts, for the two new faces together."]}, "run_times": {"this_property": ["The learned potential PET-OMat, first guess at the structure, which DFT may not use (46 atoms): 14 s on 4 vCPUs (AMD EPYC).", "The learned potential PET-OMat, screening and relaxations of candidate slabs, 4 runs: from 5.3 min (at most 128 atoms, 1 face) to 25 min (at most 200 atoms, 6 faces) on 16 vCPUs, summing to 46 min.", "r²SCAN relaxation in a fixed cell, 8 runs (4 k-points, cell with vacuum): from 30 s (92 atoms, 8 steps) to 86 s (138 atoms, 10 steps) on 16 vCPUs, summing to 7.0 min.", "r²SCAN single point, 15 runs: from 8 s (46 atoms, 3×3×3 k-mesh) to 95 s (138 atoms, 9 k-points, cell with vacuum) on 16 vCPUs, summing to 9.1 min.", "r²SCAN single point with band energies, 6 runs: from 5 s (46 atoms, 8 k-points, bands at 1 k-point) to 78 s (138 atoms, 9 k-points, bands at 14 k-points, cell with vacuum) on 16 vCPUs, summing to 5.2 min.", "HSE06 single point with band energies (46 atoms, 8 k-points, bands at 1 k-point): 27 s on 32 vCPUs (Intel Xeon).", "HSE06 single point, 4 runs (92 atoms, 4 k-points, cell with vacuum): 61 to 83 s each on 16 vCPUs (AMD EPYC), summing to 4.8 min.", "Together these used 19 vCPU-hours.", "These runs were for 4 cuts of its faces together."]}}